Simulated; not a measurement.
{"property": "hyperfine couplings of a paramagnetic defect, as ESR and ENDOR would see them", "host": "β-Ga₂O₃", "formula": "Ga2O3", "defect": "Ca on a site of Ga next to an interstitial Li", "symbol": "Ca_Ga–Li_i", "charge": 1, "spin_S": "1/2", "lies_on": "site 2 of Ga's 2 kinds (6 O at a mean 2.00 Å in the crystal)", "method": "Every coupling is calculated by DFT, and not measured, in the plane-wave PAW program VASP 6.6.1 (a patched build), with the tensors as in Szász, Hornos, Marsman and Gali (Phys. Rev. B 88, 075202). Each is under its method's name: the screened hybrid HSE06; DD-PBE0, an unscreened hybrid with a share of 1/ε∞ = 0.265 of exact exchange (with ε∞ from r²SCAN in our DFT code); the meta-GGA r²SCAN; or the GGA PBEsol. With less exact exchange a trapped carrier tends to spread further. The cell has 170 sites, on r²SCAN's lattice from our DFT code, with the Γ point alone, a cutoff of 435 eV and the PAW files Ca_sv_GW, Ga_d_GW, Li_sv_GW and O. The starting structure and the spin came from an earlier search over sites, shapes and spins, in r²SCAN and HSE06 in our DFT code. HSE06 relaxed it at that spin, aiming at forces under 0.05 eV/Å. Each method was then made self-consistent at that one structure and spin, from HSE06's orbitals. The contact term includes VASP's perturbative term for the core's polarisation at O, which VASP finds with a GGA's potential in every method. It leaves out the frozen core's polarisation at Ca and Ga. The calculation is scalar-relativistic, with no spin–orbit coupling, and so has no g shift and no orbital term. It has no vibrations either. Nuclear spins, moments and abundances are from EasySpin's table, after Stone (IAEA INDC(NDS)-0658 and 0650).", "lab_check": "For nuclei other than transition-metal guests' own, the method passed its check against 73 measured couplings of 45 centres: HSE06's median error in a coupling's size was 7%, with 65 within 30%. DD-PBE0's was 7%, r²SCAN's 10% and PBEsol's 19%. HSE06's median error in 16 measured quadrupole couplings' sizes was 8%, and 58 of 71 centres had the point group of their source's model. Signs weren't checked, and many of the measured values were read from abstracts or from others' tables. Another 8 measured centres have no finished calculation.", "known_error": "In tests in HSE06 on a few centres, the largest coupling of the atom with the most spin changed by up to 7% in a cell twice as large (5 centres, in SiC, AlN, Si₃N₄ and HfO₂), by up to 3% with a higher cutoff and finer grids (9 centres), and by under 1% when relaxed further (10). In the first two of those tests, weaker couplings changed by up to 11% and 6%. All of those were at the Γ point. For five more centres in smaller cells of InGaZnO₄, In₂O₃ and ZnO, three of them at a mean-value point, the higher cutoff and finer grids changed none by over 4%. In narrower gaps the spin reaches further, and the errors are larger: for Se⁺ in Si, in PBEsol, 512 sites on a mesh changed the nearest Si's coupling by about 20%, and a weaker one by over a factor of two. Each PAW file was tested on a few small radicals or free ions, against all-electron X2C in PySCF in the same functional, with the coupling's operator by our own code. Each isotope below has VASP's error in a for the worst test with s-like spin, and for the worst with pure p or d spin, whose a comes from polarisation alone, where there was such a test. Those errors are percentages of the all-electron HSE06 value, and a positive one lies on the side away from zero. With p or d spin, much of r²SCAN's and PBEsol's difference from HSE06 in a is this error in the core's treatment, so b and the atoms' spins compare the functionals more fairly. The field gradients weren't tested in that way. Quadrupole couplings of B, Zn, Ga, Ge and In may be somewhat off. Searching 61 defects again, with three times the random moves, found a lower state at 7 of their 183 stable charges (4%).", "definitions": "Couplings are for H = S·A·I, with the state's whole spin S, and include the sign of the isotope's magnetic moment. The isotropic part a is the contact term. The axial part b is half of the dipolar principal value of largest size, so an axial tensor has a + 2b along its axis and a − b across it. At g = 2, 28.0 MHz splits a line by 1 mT. Vzz is the electric field gradient's principal value of largest size, and η is |Vxx − Vyy|/|Vzz|. In the methods other than HSE06, b and Vzz are from the principal values whose axes lie nearest to HSE06's. An atom's spin is the net spin, in electrons, of all the space that is nearer to it than to any other atom, so a vacancy's is shared among its neighbours. The parts by angular momentum are those within its PAW sphere, which misses much of a diffuse orbital and can take in some of a neighbour's. Places are in Å from the defect's middle. They and the axes are in the Cartesian frame of the primitive cell below. A small v is a vacancy.", "notes": ["The quadrupole coupling of Li may be somewhat too large. "], "structure_in_HSE06": {"in_words": "One Li lies between the sites, with 4 O at 1.74 to 2.26 Å and 3 Ga at 2.34 to 2.54 Å. One Ca lies on a 6-fold site of Ga, with 6 O at 2.14 to 2.31 Å. Those two atoms are 3.84 Å apart.", "atoms_as_element_x_y_z_spin": ["Li -0.70 -1.62 0.75 0.00", "Ca 0.70 1.62 -0.75 0.00", "O -2.26 -1.39 1.48 0.00", "O 0.32 -0.19 0.46 0.00", "O 0.45 -2.94 0.36 0.00", "O 2.82 1.65 -0.42 0.01", "O -1.37 1.66 -1.61 0.00", "O -1.25 -1.44 -1.43 0.00", "O 0.83 -0.04 -2.32 0.00", "O 0.82 3.35 -2.29 0.00", "O 0.29 3.49 0.54 0.85", "Ga 0.88 -1.43 -0.95 0.00", "Ga -2.78 -1.39 -0.35 0.00", "Ga 0.94 -2.96 2.16 0.00"]}, "spin_on_all_atoms_by_element": {"HSE06": {"Ca": 0.0, "Ga": -0.01, "Li": 0.0, "O": 1.02}, "DD-PBE0": {"Ca": 0.0, "Ga": -0.01, "Li": 0.0, "O": 1.02}, "r²SCAN": {"Ca": 0.0, "Ga": -0.02, "Li": 0.0, "O": 1.02}, "PBEsol": {"Ca": 0.0, "Ga": -0.01, "Li": 0.0, "O": 1.02}}, "isotopes": {"⁴³Ca": {"I": "7/2", "γ/2π_MHz/T": -2.869, "Q_barn": -0.0408, "natural_abundance_percent": 0.135, "tests_on_radicals": {"with s-like spin": {"all_electron_a_in_HSE06_MHz": -299, "VASP's_error_percent": {"HSE06": 2, "r²SCAN": 3, "PBEsol": 3}}, "VASP's_error_in_b_in_HSE06_percent": -3}}, "⁷Li": {"I": "3/2", "γ/2π_MHz/T": 16.548, "Q_barn": -0.04, "natural_abundance_percent": 92.41, "tests_on_radicals": {"with s-like spin": {"all_electron_a_in_HSE06_MHz": 385, "VASP's_error_percent": {"HSE06": -5, "r²SCAN": -7, "PBEsol": -4}}}}, "¹⁷O": {"I": "5/2", "γ/2π_MHz/T": -5.774, "Q_barn": -0.0256, "natural_abundance_percent": 0.038, "tests_on_radicals": {"with s-like spin": {"all_electron_a_in_HSE06_MHz": -275, "VASP's_error_percent": {"HSE06": 3, "r²SCAN": 15, "PBEsol": 6}}, "with pure p spin": {"all_electron_a_in_HSE06_MHz": -58.8, "VASP's_error_percent": {"HSE06": 5, "r²SCAN": 69, "PBEsol": 19}}, "VASP's_error_in_b_in_HSE06_percent": 2}}, "⁶⁹Ga": {"I": "3/2", "γ/2π_MHz/T": 10.248, "Q_barn": 0.171, "natural_abundance_percent": 60.108, "tests_on_radicals": {"with s-like spin": {"all_electron_a_in_HSE06_MHz": 1783, "VASP's_error_percent": {"HSE06": -1, "r²SCAN": -3, "PBEsol": 0}}, "with pure p spin": {"all_electron_a_in_HSE06_MHz": -310, "VASP's_error_percent": {"HSE06": 22, "r²SCAN": 31, "PBEsol": 5}}, "VASP's_error_in_b_in_HSE06_percent": -2}}}, "about_the_shells": "No symmetry was imposed on the runs. The approximate point group has those of the crystal's operations that keep the nearby atoms within 0.07 Å (0.2 Å in a flexible network, if its bonds match), and the main spins and their couplings within 15%, in HSE06 or on a mesh if one was run. Spins and tensors are averaged over it, since the supercell and its k-point often have less symmetry than the defect. Where they split like nuclei by more than that, the group found is too low. A shell is the nuclei of one element that lie about as far from the defect's middle and whose principal values match within about 5% of the largest, by symmetry or by chance. Its values are their mean, and its place, neighbours and axis are those of one of them. Only the defect's own atoms, those with the most spin and the most strongly coupled are given, and none that lies nearly as close to the defect's image in the next cell. The values are for one frozen structure, whose spin can be gathered on fewer atoms than ESR finds. A real centre that hops or tunnels between like distortions shows their average, and one on another of the host's sites may differ.", "approximate_point_group": "C1", "shells": [{"nucleus": "⁴³Ca", "count": 1, "role": "the defect's own", "place_Å": "0.70 1.62 -0.75", "from_the_nearest_atom_with_the_most_spin_Å": 2.31, "neighbours": "6 O at 2.14 to 2.31 Å", "spin_on_each_atom": {"HSE06": -0.001, "DD-PBE0": -0.001, "r²SCAN": -0.003, "PBEsol": -0.003}, "spin_in_its_sphere_in_HSE06": {"s": -0.001, "d": -0.001}, "isotropic_a_MHz": {"HSE06": 2.08, "DD-PBE0": 2.04, "r²SCAN": 2.66, "PBEsol": 2.19}, "axial_b_MHz": {"HSE06": -0.51, "DD-PBE0": -0.52, "r²SCAN": -0.37, "PBEsol": -0.23}, "principal_values_in_HSE06_MHz": [2.63, 2.55, 1.06], "axis_of_b_in_HSE06": "0.12 0.85 0.51", "quadrupole_coupling_eQVzz/h_MHz": {"HSE06": -3.97, "DD-PBE0": -4.0, "r²SCAN": -3.76, "PBEsol": -3.38}, "η_in_HSE06": 0.61}, {"nucleus": "⁷Li", "count": 1, "role": "the defect's own", "place_Å": "-0.70 -1.62 0.75", "from_the_nearest_atom_with_the_most_spin_Å": 5.21, "neighbours": "4 O at 1.74 to 2.26 Å and 3 Ga at 2.34 to 2.54 Å", "spin_on_each_atom": {"HSE06": 0.0, "DD-PBE0": 0.0, "r²SCAN": 0.0, "PBEsol": 0.0}, "isotropic_a_MHz": {"HSE06": 0.0, "DD-PBE0": 0.0, "PBEsol": -0.02}, "axial_b_MHz": {"HSE06": 0.19, "DD-PBE0": 0.19, "r²SCAN": 0.17, "PBEsol": 0.15}, "principal_values_in_HSE06_MHz": [0.38, -0.2, -0.19], "axis_of_b_in_HSE06": "0.16 0.98 -0.09", "quadrupole_coupling_eQVzz/h_MHz": {"HSE06": -0.45, "DD-PBE0": -0.45, "r²SCAN": -0.43, "PBEsol": -0.43}, "η_in_HSE06": 0.28}, {"nucleus": "¹⁷O", "count": 1, "role": "the one with the most spin in HSE06", "place_Å": "0.29 3.49 0.54", "neighbours": "2 Ga at 1.91 to 2.07 Å and 1 Ca at 2.31 Å", "spin_on_each_atom": {"HSE06": 0.852, "DD-PBE0": 0.865, "r²SCAN": 0.716, "PBEsol": 0.525}, "spin_in_its_sphere_in_HSE06": {"s": 0.013, "p": 0.676}, "isotropic_a_MHz": {"HSE06": -56.1, "DD-PBE0": -57.4, "r²SCAN": -92.7, "PBEsol": -25.3}, "core's_part_of_a_in_HSE06_MHz": 107, "axial_b_MHz": {"HSE06": -127, "DD-PBE0": -128, "r²SCAN": -108, "PBEsol": -77.1}, "principal_values_in_HSE06_MHz": [-309, 72.1, 69.1], "axis_of_b_in_HSE06": "0.99 -0.09 -0.13", "quadrupole_coupling_eQVzz/h_MHz": {"HSE06": -14.2, "DD-PBE0": -14.4, "r²SCAN": -11.4, "PBEsol": -7.06}, "η_in_HSE06": 0.56}, {"nucleus": "⁶⁹Ga", "count": 1, "place_Å": "0.87 3.23 2.34", "from_the_nearest_atom_with_the_most_spin_Å": 1.91, "neighbours": "4 O at 1.80 to 1.91 Å", "spin_on_each_atom": {"HSE06": -0.005, "DD-PBE0": -0.005, "r²SCAN": -0.006, "PBEsol": -0.003}, "spin_in_its_sphere_in_HSE06": {"s": -0.004, "p": -0.009, "d": 0.005}, "isotropic_a_MHz": {"HSE06": -71.9, "DD-PBE0": -71.4, "r²SCAN": -72.6, "PBEsol": -54.9}, "axial_b_MHz": {"HSE06": 1.86, "DD-PBE0": 1.9, "r²SCAN": 1.52, "PBEsol": 1.59}, "principal_values_in_HSE06_MHz": [-74.9, -72.6, -68.2], "axis_of_b_in_HSE06": "-0.48 0.03 0.88", "quadrupole_coupling_eQVzz/h_MHz": {"HSE06": 36.5, "DD-PBE0": 36.9, "r²SCAN": 32.0, "PBEsol": 27.8}, "η_in_HSE06": 0.32}, {"nucleus": "⁶⁹Ga", "count": 1, "place_Å": "0.70 4.84 -0.97", "from_the_nearest_atom_with_the_most_spin_Å": 2.07, "neighbours": "6 O at 1.94 to 2.07 Å", "spin_on_each_atom": {"HSE06": -0.005, "DD-PBE0": -0.005, "r²SCAN": -0.006, "PBEsol": -0.004}, "spin_in_its_sphere_in_HSE06": {"s": -0.003, "p": -0.005}, "isotropic_a_MHz": {"HSE06": -43.6, "DD-PBE0": -43.1, "r²SCAN": -44.0, "PBEsol": -37.8}, "axial_b_MHz": {"HSE06": -0.49, "DD-PBE0": -0.49, "r²SCAN": -0.55, "PBEsol": -0.29}, "principal_values_in_HSE06_MHz": [-44.6, -43.5, -42.8], "axis_of_b_in_HSE06": "0.83 -0.31 0.46", "quadrupole_coupling_eQVzz/h_MHz": {"HSE06": 16.8, "DD-PBE0": 17.1, "r²SCAN": 14.2, "PBEsol": 11.4}, "η_in_HSE06": 0.49}, {"nucleus": "¹⁷O", "count": 1, "place_Å": "-2.04 4.66 1.52", "from_the_nearest_atom_with_the_most_spin_Å": 2.78, "neighbours": "3 Ga at 1.84 to 1.97 Å", "spin_on_each_atom": {"HSE06": 0.065, "DD-PBE0": 0.059, "r²SCAN": 0.105, "PBEsol": 0.119}, "spin_in_its_sphere_in_HSE06": {"s": 0.002, "p": 0.059}, "isotropic_a_MHz": {"HSE06": -14.2, "DD-PBE0": -14.3, "r²SCAN": -20.2, "PBEsol": -11.8}, "core's_part_of_a_in_HSE06_MHz": 9.71, "axial_b_MHz": {"HSE06": -11.7, "DD-PBE0": -10.8, "r²SCAN": -17.7, "PBEsol": -18.8}, "principal_values_in_HSE06_MHz": [-37.6, -2.62, -2.35], "axis_of_b_in_HSE06": "0.90 -0.32 -0.29", "quadrupole_coupling_eQVzz/h_MHz": {"HSE06": 4.2, "DD-PBE0": 4.28, "r²SCAN": 3.4, "PBEsol": 3.16}, "η_in_HSE06": 0.48}, {"nucleus": "¹⁷O", "count": 1, "place_Å": "2.57 4.68 -0.47", "from_the_nearest_atom_with_the_most_spin_Å": 2.77, "neighbours": "3 Ga at 1.86 to 1.95 Å", "spin_on_each_atom": {"HSE06": 0.037, "DD-PBE0": 0.035, "r²SCAN": 0.055, "PBEsol": 0.067}, "spin_in_its_sphere_in_HSE06": {"s": 0.001, "p": 0.034}, "isotropic_a_MHz": {"HSE06": -7.37, "DD-PBE0": -7.58, "r²SCAN": -9.0, "PBEsol": -5.06}, "core's_part_of_a_in_HSE06_MHz": 5.57, "axial_b_MHz": {"HSE06": -7.01, "DD-PBE0": -6.69, "r²SCAN": -9.81, "PBEsol": -10.8}, "principal_values_in_HSE06_MHz": [-21.4, -0.51, -0.22], "axis_of_b_in_HSE06": "0.72 0.39 -0.57", "quadrupole_coupling_eQVzz/h_MHz": {"HSE06": 6.77, "DD-PBE0": 6.79, "r²SCAN": 6.26, "PBEsol": 5.94}, "η_in_HSE06": 0.13}, {"nucleus": "⁶⁹Ga", "count": 1, "place_Å": "-2.40 6.20 2.70", "from_the_nearest_atom_with_the_most_spin_Å": 4.39, "neighbours": "6 O at 1.94 to 2.07 Å", "spin_on_each_atom": {"HSE06": 0.0, "DD-PBE0": 0.0, "r²SCAN": 0.0, "PBEsol": 0.0}, "spin_in_its_sphere_in_HSE06": {"d": 0.001}, "isotropic_a_MHz": {"HSE06": -9.41, "DD-PBE0": -8.6, "r²SCAN": -14.9, "PBEsol": -11.9}, "axial_b_MHz": {"HSE06": 0.78, "DD-PBE0": 0.75, "r²SCAN": 0.88, "PBEsol": 0.81}, "principal_values_in_HSE06_MHz": [-10.3, -10.1, -7.84], "axis_of_b_in_HSE06": "-0.14 0.79 0.60", "quadrupole_coupling_eQVzz/h_MHz": {"HSE06": 11.2, "DD-PBE0": 11.3, "r²SCAN": 10.9, "PBEsol": 10.8}, "η_in_HSE06": 0.25}], "agreement_between_methods": {"about": "Each is against HSE06. The overlap is 1 − Σ|s − s′|/Σ(|s| + |s′|) over all atoms, and is 1 where their spins are the same. The counts and the mean are over the shells above that have a principal value of 5 MHz or more in HSE06, and the mean is of the changes' sizes, in the principal value whose axis lies nearest to that of HSE06's largest. DD-PBE0 has nearly HSE06's share of exact exchange in this host, so their agreement is little test.", "DD-PBE0": {"overlap_of_the_atoms'_spins": 0.99, "shells_with_the_same_sign_of_a": "6 of 6", "same_strongest_shell": true, "mean_change_in_the_largest_principal_value_percent": 3}, "r²SCAN": {"overlap_of_the_atoms'_spins": 0.86, "shells_with_the_same_sign_of_a": "6 of 6", "same_strongest_shell": true, "mean_change_in_the_largest_principal_value_percent": 23}, "PBEsol": {"overlap_of_the_atoms'_spins": 0.68, "shells_with_the_same_sign_of_a": "6 of 6", "same_strongest_shell": true, "mean_change_in_the_largest_principal_value_percent": 27}}, "host_crystal": {"space_group": "C2/m", "primitive_cell_Å": ["0.0000 3.0398 0.0000", "-1.3888 0.0000 5.6410", "6.1283 -1.5199 0.0022"], "supercell_matrix": [[-2, -2, -1], [-4, 1, 0], [1, -1, -2]], "nearest_image_Å": 12.6}, "run_times": ["a rough start in PBEsol or PBEsol+U, an HSE06 relaxation, and the couplings in HSE06 and then in the three other methods, in VASP (171 atoms): 6,004 s on 32 vCPUs (Intel Xeon)."]}